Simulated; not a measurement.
{"formula": "ZnInAlF6", "space_group": "Imma", "property": "band gap under pressure", "method": {"name": "r²SCAN, from cells of slightly less and more volume with the shape and atoms relaxed, at 0 K", "program": "dft", "known_error": "In our tests of r²SCAN on nine mostly stiff crystals without moments, the gap's dE/d ln V was on average 1.0 eV from the measured one and its dE/dP 7 meV per GPa, though a soft crystal's error per GPa can be many times that."}, "notes": ["The remaining notes are on the crystal's structure and ground state.", "The gap of a halide in r²SCAN is typically 25 to 35% too narrow, by our tests."], "caution": "Some of these results are doubtful; see the notes after them.", "values": {"gap_slope_with_pressure_meV_per_GPa": null, "gap_slope_with_log_volume_eV": null, "least_direct_gap_slope_with_log_volume_eV": null, "hydrostatic_bulk_modulus_GPa": 55.4}, "structure": {"cell": {"a": 7.051, "b": 7.157, "c": 10.034}, "sites": [["Zn", "4a", 0, 0, 0], ["In", "4e", 0, 0.25, 0.6594], ["Al", "4c", 0.25, 0.25, 0.25], ["F", "4e", 0, 0.25, 0.2958], ["F", "4e", 0, 0.25, 0.9063], ["F", "16j", 0.2085, 0.0708, 0.1286]], "relaxed_in": "r²SCAN", "starting_structure": "a calculated one from the Alexandria database"}, "ground_state": {"method": "r²SCAN", "program": "dft", "energy_above_hull_meV_per_atom": 15, "band_gap_eV": 4.33, "magnetic_order": "none"}, "notes_on_the_results": {"notes": ["With 2% less and more volume (steps of 0.02 in ln V), and the shape and atoms relaxed, the pressure changes by +1.16 and −1.06 GPa, which is a bulk modulus of 55.4 GPa. Each 1% of volume changes a by 0.17%, b by 0.40% and c by 0.42%.", "The r²SCAN gap changes by +67 meV when squeezed and by −79 meV when stretched. Those make no single slope. The squeezed side alone gives a dE/d ln V of −3.35 eV and the stretched side −3.97, and neither counts as a result.", "The least direct gap changes by +84 meV when squeezed and by −107 meV when stretched. Those make no single slope. The squeezed side alone gives a dE/d ln V of −4.20 eV and the stretched side −5.34, and neither counts as a result.", "Its elastic constants didn't settle whether the structure is mechanically stable, and these results are for it with its symmetry kept."]}, "run_times": {"this_property": ["r²SCAN relaxation in a fixed cell, 6 runs (18 atoms, 144 k-points): from 9 s (1 step) to 32 s (5 steps) on 16 vCPUs (AMD EPYC), summing to 1.9 min.", "r²SCAN single point with band energies, 3 runs (18 atoms, 48 k-points, bands at 22 k-points): 15 to 20 s each on 4 vCPUs (AMD EPYC), summing to 51 s.", "Together these used 34 vCPU-minutes."]}}